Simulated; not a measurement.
{"formula": "Rb3Ca2Cl7", "space_group": "I4/mmm", "property": "spin–orbit splittings at the band edges", "method": {"name": "r²SCAN with spin–orbit coupling", "program": "dft", "known_error": "In our tests on 11 semiconductors with no atom heavier than tellurium, r²SCAN's split-off energies were typically 5% under the measured ones (in Carrier and Wei, arXiv:cond-mat/0403409), while its gaps are usually too narrow, and its spin splittings have had only one test against measurement (Sakano et al., arXiv:1205.3005)."}, "notes": ["The bands, and so the gap, were made self-consistent with spin–orbit coupling, with no atom moved.", "The crystal has an inversion, which with time reversal keeps every level twofold, so no band's spins are split.", "Coordinates of k are in the reciprocal axes of the conventional cell.", "The remaining notes are on the crystal's structure and ground state.", "The gap of a halide in r²SCAN+rVV10 is typically 25 to 35% too narrow, by our tests."], "structure": {"cell": {"a": 5.309, "c": 26.852}, "sites": [["Rb", "2a", 0, 0, 0], ["Rb", "4e", 0, 0, 0.1816], ["Ca", "4e", 0, 0, 0.3995], ["Cl", "2b", 0, 0, 0.5], ["Cl", "4e", 0, 0, 0.3003], ["Cl", "8g", 0, 0.5, 0.0963]], "relaxed_in": "r²SCAN+rVV10", "starting_structure": "a calculated one from the Materials Project"}, "values": {"r²SCAN_gap_without_the_coupling_eV": 5.72, "r²SCAN_gap_with_the_coupling_eV": 5.72, "valence_top_at": "zone-boundary point k = (0.5, 0.5, 0)", "conduction_bottom_at": "Γ", "valence_spin_splitting_meV": 0, "valence_spin_splitting_coefficient_α_eV_Å": 0, "conduction_spin_splitting_meV": 0, "conduction_spin_splitting_coefficient_α_eV_Å": 0}, "ground_state": {"method": "r²SCAN+rVV10", "program": "dft", "energy_above_hull_meV_per_atom": 21, "magnetic_order": "none"}, "notes_on_the_results": {"notes": ["Without the coupling, neither edge is a threefold level that lies clear of the other bands, so no split-off energy is given."]}, "run_times": {"this_property": ["r²SCAN single point, 2 runs (12 atoms): 9 s (25 k-points) and 25 s (100 k-points) on 4 vCPUs (Intel Xeon).", "r²SCAN single point with band energies, 2 runs (12 atoms, 25 k-points): 10 s (bands at 7 k-points) and 28 s (bands at 30 k-points) on 4 vCPUs (Intel Xeon).", "r²SCAN+SOC single point with band energies (12 atoms, 25 k-points, with a search for the band edges over many further k-points): 26 s on 16 vCPUs (Intel Xeon).", "Together these used 12 vCPU-minutes."]}}